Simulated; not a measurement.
{"material": "amorphous SiO₂/largely crystalline HfO₂ with an oxide layer of 50% In and 50% Sr", "family": "dipole layers between amorphous silica and largely crystalline hafnia", "design": {"dopant": "Sr", "codopant": "In", "share": 50}, "added_cations_1e14_per_cm2": {"In": 3.63, "Sr": 3.63}, "method": "Learned potentials made this structure. NEP89 quenched the two films, and PET-MAD relaxed them, and then, with every mass set to 25 u, melted the middle of the stack at 5000 K, held it at 3200 K for 4.5 ps, cooled it to 1400 K in 9 ps and then to 100 K, and relaxed it. r²SCAN at 500 eV (PAW, Γ point, dipole correction) then relaxed it for up to 12 steps, towards 0.12 eV/Å. Atoms tagged 0 stayed where the potentials put them, and those tagged 2 moved as one body. The undoped stacks' and crystalline oxides' values were calculated beforehand in the DFT code, with the same PAW files. A threshold shift is the vacuum step of a blank, which is the same stack with a layer of HfO₂, less this stack's.", "check_against_measurements": "This method missed its check: for six elements, differences between mean shifts were 0.32 V off, where 0.25 was allowed and predicting no change gives 0.44. That supports a large change's direction, and not its size. The other quantities are unchecked. No measured shift was compared for In. Measured with Sr alone, in other stacks: the most negative of five caps of unknown dose (Kirsch et al., Applied Physics Letters, 2008), whose shifts were 0.25 to 0.6 V in size (Sivasubramani et al., VLSI Symposium 2007).", "limits": "There is no silicon channel, gate metal or fixed charge, and the layer was put at the interface by hand. The potentials have no explicit long-range electrostatics. PET-MAD's energies favour large dipoles more than r²SCAN's do, so it probably exaggerates differences between layers. The slab's free faces can set its gap. The melt's height is fixed by an assumed volume for each oxide, which the added thickness mostly repeats.", "note": "This is one small glass. Its step scatters from glass to glass by 0.6 to 1.2 V, depending on the layer, so only the mean of many is a prediction. A state's shares are as the DFT code divides it among the atoms, and another division would give other shares.", "zero_of_the_shifts": "The blank only adds HfO₂ to HfO₂, which should shift nothing, yet its vacuum step lies 0.26 ± 0.05 V from that of the stack with no layer, for an unknown cause. So the zero of these shifts is unsure by about that much, and those from the blank were mostly more negative than the measured ones.", "threshold_shift_of_all_cells_V": {"mean": -0.814, "standard_error": 0.07, "cells": 127, "mean_from_the_stack_with_no_layer": -0.549}, "r2SCAN": {"vacuum_step_hafnia_less_silica_eV": -0.939, "slab_gap_eV": 3.364, "highest_filled_state_shares": {"O": 0.95, "Si": 0.0, "Hf": 0.05, "Sr": 0.0, "In": 0.0}, "lowest_empty_state_shares": {"O": 0.57, "Si": 0.04, "Hf": 0.04, "Sr": 0.07, "In": 0.28}, "threshold_shift_V": -0.764, "largest_force_left_eV_per_angstrom": 0.106, "dopants": {"In": {"effective_coordination_number": 4.53, "oxygen_bond_angstrom": 2.116, "share_of_its_oxygens_on_Si": 0.5, "share_of_its_oxygens_on_Hf": 0.36}, "Sr": {"effective_coordination_number": 4.89, "oxygen_bond_angstrom": 2.561, "share_of_its_oxygens_on_Si": 0.63, "share_of_its_oxygens_on_Hf": 0.42}}, "Si_O_Si_bridges": 41, "oxygens_on_one_Si": 14, "O_O_bonds": 0}, "structure_from_the_learned_potentials": {"cell_angstrom": [10.5, 10.5, 29.0], "elements": "O O O O O Si Si Si Si O Si Si O O O O O O O O Si Si O O Si Si O O O O Si O O Si Si O O Si O O Si Si Si Si O Si O O O O O O Si Si O O O Si O O O O O Si O O O O O Si O O Hf O Hf Hf Hf Hf O O O O O O O O O O O Hf O O O O O O O O O O O O O O Hf Hf Hf O O O O O Hf Hf Hf O O O O O Hf Hf Hf Hf Hf Hf O Hf O Hf Hf O O O O O Hf Hf O O Hf O O O O Sr O In O O O O In Sr Sr In O In O O Sr O", "tags": "011010011110010011100101011000111100001111111011100001110000000000111001221111211121211221222121121212211212212121211212122122221122111121222112111111111111111111", "positions_angstrom": [[1.5, 6.109, 8.565], [0.473, 2.37, 11.421], [0.586, 10.394, 11.622], [9.453, 1.032, 5.238], [2.577, 9.206, 12.754], [4.208, 8.184, 6.243], [9.647, 2.476, 6.033], [7.725, 8.212, 16.703], [4.175, 9.089, 12.492], [4.569, 10.099, 11.23], [8.088, 4.699, 9.405], [3.072, 6.487, 8.432], [7.533, 4.379, 7.934], [0.13, 6.994, 13.07], [8.498, 3.562, 5.619], [2.8, 2.696, 7.557], [1.933, 1.281, 9.713], [10.147, 4.548, 12.441], [4.596, 5.052, 11.68], [9.347, 2.106, 7.596], [7.524, 4.675, 6.348], [9.909, 2.919, 12.525], [7.769, 8.031, 7.677], [8.293, 3.806, 15.031], [6.704, 9.218, 7.707], [0.029, 6.696, 8.9], [7.761, 8.914, 15.277], [3.265, 4.152, 5.473], [8.193, 6.123, 5.963], [9.105, 8.671, 5.437], [0.908, 5.587, 12.826], [6.983, 5.446, 10.349], [9.612, 0.701, 9.666], [7.373, 2.36, 11.085], [9.963, 10.041, 5.749], [0.976, 9.902, 5.23], [5.645, 8.907, 6.522], [2.952, 1.328, 8.422], [6.596, 1.082, 10.436], [1.71, 4.909, 14.013], [6.245, 4.958, 11.731], [3.667, 6.317, 11.4], [0.495, 1.015, 10.477], [9.152, 2.482, 15.293], [9.489, 5.5, 9.333], [2.338, 2.895, 6.0], [4.303, 1.655, 18.075], [3.693, 6.765, 9.871], [6.847, 5.566, 13.062], [3.351, 7.867, 7.596], [0.69, 3.065, 5.868], [9.98, 10.101, 7.372], [4.397, 5.188, 6.111], [5.39, 0.086, 9.907], [5.979, 9.269, 9.172], [6.273, 3.307, 11.772], [5.934, 4.643, 5.908], [2.359, 10.478, 5.845], [3.961, 5.355, 7.679], [3.424, 9.337, 5.423], [2.252, 0.192, 7.477], [2.692, 1.472, 5.25], [4.458, 0.77, 8.685], [8.807, 7.499, 6.57], [10.143, 7.243, 7.433], [4.354, 6.725, 5.496], [0.091, 7.842, 10.0], [10.335, 2.392, 14.014], [8.497, 2.136, 12.253], [9.003, 0.622, 8.153], [7.481, 0.161, 7.723], [4.395, 7.523, 12.171], [3.962, 5.018, 23.341], [5.112, 3.267, 23.766], [8.303, 8.605, 19.655], [5.546, 3.272, 18.677], [0.318, 6.763, 18.104], [2.797, 1.472, 19.655], [10.362, 3.276, 23.77], [1.602, 8.387, 18.002], [4.074, 6.768, 19.842], [1.524, 3.343, 20.097], [2.67, 3.274, 23.717], [6.837, 6.858, 16.618], [5.432, 5.018, 21.952], [9.667, 5.026, 18.11], [6.86, 4.819, 18.224], [5.431, 8.52, 21.95], [10.358, 10.275, 23.765], [5.506, 10.352, 18.417], [7.916, 10.274, 23.715], [7.958, 8.524, 21.758], [5.433, 1.521, 21.947], [4.071, 3.279, 20.013], [2.667, 10.271, 23.713], [1.604, 1.706, 18.079], [3.621, 6.817, 15.648], [2.711, 1.526, 21.758], [5.336, 1.818, 14.581], [2.709, 8.525, 21.753], [9.287, 10.335, 19.273], [5.109, 10.27, 23.762], [5.106, 6.768, 23.765], [6.858, 3.253, 20.201], [5.548, 6.638, 18.332], [1.297, 10.276, 22.24], [2.353, 5.356, 15.87], [7.96, 5.022, 21.76], [10.358, 6.772, 23.766], [9.364, 6.91, 19.73], [7.915, 6.777, 23.716], [2.483, 0.015, 15.585], [6.55, 3.27, 22.24], [8.146, 1.433, 19.701], [1.3, 3.277, 22.242], [1.617, 10.27, 20.139], [6.828, 6.836, 19.934], [7.962, 1.526, 21.759], [6.81, 10.24, 20.151], [7.919, 3.274, 23.717], [2.967, 5.051, 19.662], [3.96, 8.519, 23.338], [9.21, 8.523, 23.343], [8.288, 5.036, 19.584], [6.546, 6.77, 22.241], [9.213, 5.022, 23.344], [2.666, 6.775, 23.709], [3.965, 1.52, 23.341], [1.539, 6.688, 20.01], [0.391, 3.344, 18.293], [6.548, 10.271, 22.24], [0.181, 8.525, 21.953], [1.761, 4.947, 17.952], [9.334, 3.05, 19.573], [5.22, 10.289, 16.404], [4.413, 4.966, 18.074], [9.214, 1.525, 23.344], [2.853, 8.513, 19.575], [0.183, 1.529, 21.954], [2.711, 5.02, 21.756], [1.295, 6.774, 22.237], [3.411, 3.618, 15.746], [6.81, 1.574, 18.212], [0.181, 5.024, 21.951], [8.39, 1.075, 15.26], [5.828, 4.113, 14.747], [4.949, 9.458, 13.856], [6.588, 0.164, 14.833], [9.233, 8.068, 17.384], [8.248, 3.2, 10.014], [7.041, 8.951, 18.022], [10.078, 2.472, 16.638], [3.814, 1.604, 16.015], [0.323, 10.341, 17.207], [8.769, 6.146, 14.594], [0.925, 8.377, 11.736], [4.05, 10.267, 19.763], [3.8, 8.836, 15.784], [0.591, 6.333, 16.141], [4.425, 8.433, 18.003], [1.915, 0.99, 13.398], [2.069, 6.046, 11.712]]}, "structure_after_r2SCAN": {"cell_angstrom": [10.5, 10.5, 29.0], "elements": "O O O O O Si Si Si Si O Si Si O O O O O O O O Si Si O O Si Si O O O O Si O O Si Si O O Si O O Si Si Si Si O Si O O O O O O Si Si O O O Si O O O O O Si O O O O O Si O O Hf O Hf Hf Hf Hf O O O O O O O O O O O Hf O O O O O O O O O O O O O O Hf Hf Hf O O O O O Hf Hf Hf O O O O O Hf Hf Hf Hf Hf Hf O Hf O Hf Hf O O O O O Hf Hf O O Hf O O O O Sr O In O O O O In Sr Sr In O In O O Sr O", "tags": "011010011110010011100101011000111100001111111011100001110000000000111001221111211121211221222121121212211212212121211212122122221122111121222112111111111111111111", "positions_angstrom": [[1.5, 6.109, 8.565], [0.476, 2.337, 11.424], [0.594, 10.361, 11.608], [9.453, 1.032, 5.238], [2.563, 9.153, 12.743], [4.208, 8.184, 6.243], [9.647, 2.476, 6.033], [7.584, 8.065, 16.701], [4.162, 9.056, 12.484], [4.539, 10.06, 11.212], [8.089, 4.67, 9.415], [3.072, 6.487, 8.432], [7.533, 4.379, 7.934], [0.124, 6.949, 13.074], [8.498, 3.562, 5.619], [2.8, 2.696, 7.557], [1.935, 1.271, 9.71], [10.135, 4.51, 12.425], [4.583, 5.014, 11.638], [9.347, 2.106, 7.596], [7.524, 4.675, 6.348], [9.902, 2.881, 12.516], [7.769, 8.031, 7.677], [8.278, 3.726, 15.044], [6.704, 9.218, 7.707], [0.022, 6.676, 8.896], [7.638, 8.833, 15.308], [3.265, 4.152, 5.473], [8.193, 6.123, 5.963], [9.105, 8.671, 5.437], [0.901, 5.546, 12.809], [7.008, 5.399, 10.4], [9.612, 0.691, 9.665], [7.368, 2.314, 11.065], [9.963, 10.041, 5.749], [0.976, 9.902, 5.23], [5.645, 8.907, 6.522], [2.952, 1.328, 8.422], [6.604, 1.017, 10.436], [1.686, 4.845, 13.99], [6.224, 4.881, 11.758], [3.67, 6.294, 11.394], [0.501, 0.988, 10.474], [9.145, 2.404, 15.275], [9.49, 5.471, 9.322], [2.338, 2.895, 6.0], [4.194, 1.518, 18.112], [3.683, 6.773, 9.873], [6.794, 5.454, 13.118], [3.351, 7.867, 7.596], [0.69, 3.065, 5.868], [9.98, 10.101, 7.372], [4.397, 5.188, 6.111], [5.375, 0.058, 9.903], [5.964, 9.245, 9.16], [6.239, 3.238, 11.721], [5.934, 4.643, 5.908], [2.359, 10.478, 5.845], [3.961, 5.355, 7.679], [3.424, 9.337, 5.423], [2.252, 0.192, 7.477], [2.692, 1.472, 5.25], [4.458, 0.77, 8.685], [8.807, 7.499, 6.57], [10.143, 7.243, 7.433], [4.354, 6.725, 5.496], [0.074, 7.813, 10.005], [10.32, 2.341, 13.999], [8.49, 2.107, 12.234], [9.003, 0.622, 8.153], [7.481, 0.161, 7.723], [4.407, 7.489, 12.179], [3.861, 4.887, 23.357], [5.011, 3.136, 23.782], [8.191, 8.457, 19.678], [5.437, 3.141, 18.707], [0.208, 6.63, 18.11], [2.687, 1.324, 19.674], [10.261, 3.145, 23.786], [1.463, 8.274, 18.002], [3.971, 6.645, 19.847], [1.43, 3.226, 20.106], [2.569, 3.143, 23.732], [6.672, 6.725, 16.58], [5.332, 4.887, 21.968], [9.567, 4.89, 18.147], [6.756, 4.695, 18.23], [5.331, 8.389, 21.965], [10.258, 10.144, 23.781], [5.407, 10.214, 18.446], [7.816, 10.143, 23.731], [7.858, 8.392, 21.774], [5.332, 1.39, 21.963], [3.977, 3.16, 20.036], [2.566, 10.14, 23.728], [1.482, 1.544, 18.121], [3.533, 6.713, 15.662], [2.61, 1.395, 21.773], [5.371, 1.842, 14.727], [2.609, 8.394, 21.769], [9.16, 10.186, 19.241], [5.008, 10.139, 23.778], [5.006, 6.637, 23.78], [6.768, 3.13, 20.21], [5.431, 6.519, 18.352], [1.197, 10.145, 22.255], [2.268, 5.243, 15.876], [7.86, 4.891, 21.776], [10.257, 6.642, 23.782], [9.264, 6.783, 19.742], [7.814, 6.646, 23.731], [2.43, -0.072, 15.564], [6.45, 3.139, 22.256], [8.046, 1.29, 19.715], [1.2, 3.146, 22.257], [1.512, 10.13, 20.154], [6.725, 6.706, 19.948], [7.861, 1.395, 21.775], [6.706, 10.104, 20.16], [7.818, 3.143, 23.733], [2.864, 4.924, 19.676], [3.859, 8.388, 23.354], [9.109, 8.392, 23.359], [8.18, 4.894, 19.597], [6.446, 6.639, 22.257], [9.112, 4.892, 23.36], [2.565, 6.644, 23.724], [3.864, 1.389, 23.357], [1.435, 6.561, 20.014], [0.309, 3.221, 18.313], [6.448, 10.14, 22.256], [0.081, 8.394, 21.969], [1.659, 4.835, 17.956], [9.236, 2.892, 19.561], [5.161, 10.183, 16.417], [4.309, 4.841, 18.081], [9.113, 1.394, 23.36], [2.722, 8.39, 19.578], [0.082, 1.398, 21.969], [2.61, 4.889, 21.771], [1.195, 6.643, 22.253], [3.272, 3.498, 15.776], [6.706, 1.438, 18.233], [0.08, 4.893, 21.967], [8.424, 0.967, 15.257], [5.83, 4.183, 14.976], [4.916, 9.463, 13.846], [6.558, 0.138, 14.876], [9.096, 7.872, 17.345], [8.239, 3.156, 9.987], [6.913, 8.775, 18.043], [10.08, 2.401, 16.605], [3.77, 1.506, 16.044], [0.189, 10.238, 17.14], [8.802, 6.079, 14.606], [0.91, 8.339, 11.738], [3.944, 10.124, 19.778], [3.746, 8.738, 15.781], [0.477, 6.178, 16.133], [4.293, 8.313, 17.996], [1.932, 0.96, 13.392], [2.072, 6.028, 11.716]]}, "run_times": ["melt and quench of 2 cells with the learned potential PET-MAD, 64 runs (162 atoms): 3,182 to 5,678 s each on 4 vCPUs (AMD EPYC, Intel Xeon).", "r²SCAN relaxation, 128 runs (162 atoms): 132 to 921 s each on 16 vCPUs (AMD EPYC, Intel Xeon).", "HSE06 single point, 4 runs (162 atoms): 503 to 770 s each on 16 vCPUs (AMD EPYC)."]}